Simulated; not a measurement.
{"material": "amorphous Zr₄₇Mg₃₀Ti₂₃ oxide", "family": "amorphous high-κ oxides", "design": {"base": "Zr", "second": "Mg", "second_percent": 30, "third": "Ti", "third_percent": 23, "fourth": null, "fourth_percent": 0, "nitrogen": 0}, "nominal_atomic_percent": {"Mg": 11.11, "O": 62.96, "Ti": 8.52, "Zr": 17.41}, "method": "The learned potential PET-MAD-S 1.6 cooled 6 melts of about 99 atoms (starting temperature 3600 to 3900 K) at 79 to 87 K/ps, with its pressure corrected to DFT's, to 45% of their starting temperature, and then to 300 K in a few ps. r²SCAN+rVV10 then relaxed each glass's atoms and volume at 0 K. Springs kept the hot anions from pairing. So fast a quench leaves more disorder than a real glass has, and the composition may really crystallise or unmix. VASP then calculated the cells in r²SCAN+rVV10 at one k-point, without spin. A cell counts as relaxed if no force is over 0.15 eV/Å. A learned potential proposes how the ions follow a strain or a field, and directions in which it slides are pinned. That can leave one cell's modulus a fifth too high. The moduli are Voigt's averages, an upper bound. Neighbours are counted within 1.32 times the cation's usual distance to its three nearest anions, and their means are over the cations. The mean bond length averages each kind of bond's median. The formation energy is from the elements' crystals and molecules, whose runs had their own cutoff and k-meshes, with no correction. The electrons' responses are plain r²SCAN's. The spectrum is of independent electrons on a finer mesh, with the empty bands raised by HSE06's shift. Tauc's line is fitted where α is 30,000 to 200,000 per cm, and no gap is given where it ends well below the cells' lowest transitions. The index is at 633 nm, from ε∞ in a finite field, with that spectrum's dispersion.", "check_against_measurements": {"summary": "Against measurements on dense films and bulk glasses of oxides and oxynitrides, this method's mean error, and its root-mean-square error in a change, were: density 1% low and 5% (45 cases); Young's modulus 18% low and 21% (29 cases); index 1% high and 3% (34 cases); dielectric constant κ 3% low and 37% (76 cases); Tauc gap 13% low and 23% (31 cases, and 1 with no value). Over amorphous materials of all sorts, they were 1% high and 2% for 50 bond lengths, and 1% high and 13% for 53 coordination numbers. No formation energy or thermal conductivity was compared.", "properties": {"density": {"bar": "met", "least_change_taken_as_resolved": "12%"}, "Young's modulus": {"bar": "missed, with an error in a change of 21% (23% among films), against a bar of 11% and 64% for predicting no change", "least_change_taken_as_resolved": "26%"}, "refractive index": {"bar": "missed, with an error in a change of 4.1% among films, against a bar of 3.5% and 19% for predicting no change", "least_change_taken_as_resolved": "7%"}, "dielectric constant κ": {"bar": "missed, with an error in a change of 37% (45% among films), against a bar of 15% and 90% for predicting no change", "least_change_taken_as_resolved": "57%"}, "Tauc gap": {"bar": "missed, with an error in a change of 23%, against a bar of 9% and 39% for predicting no change", "least_change_taken_as_resolved": "26%"}, "mean bond length": {"bar": "missed, with an error in a change of 2.7% among films, against a bar of 2% and 22% for predicting no change", "least_change_taken_as_resolved": "4%"}, "mean coordination number": {"bar": "missed, with an error in a change of 13% (15% among films), against a bar of 10% and 69% for predicting no change", "least_change_taken_as_resolved": "17%"}}}, "known_limit": "In the comparison with measurements, five of nine films with much La or Zr had a calculated κ of 1.6 to 1.8 times the measured one, though two of LaLuO₃ had a third too little. So a rise in κ that comes from adding either may not be real.", "density_g_per_cm3": {"mean": 4.528, "standard_error": 0.04, "cells": 6}, "youngs_modulus_gpa": {"mean": 127.844, "standard_error": 4.084, "cells": 6}, "refractive_index": {"mean": 2.095, "standard_error": 0.009, "cells": 4}, "static_dielectric_constant": {"mean": 19.792, "standard_error": 0.859, "cells": 4}, "tauc_gap_ev": {"mean": 4.41, "standard_error": 0.119, "cells": 4}, "mean_coordination": {"mean": 5.791, "standard_error": 0.046, "cells": 6}, "mean_bond_length_angstrom": {"mean": 2.067, "standard_error": 0.006, "cells": 6}, "formation_energy_ev_per_atom": {"mean": -3.409, "standard_error": 0.003, "cells": 6}, "reuss_lower_bound_on_youngs_modulus_gpa": 114.947, "neighbours": {"Mg": {"O": {"number": 5.106, "median_distance_angstrom": 2.042}}, "O": {"Mg": {"number": 0.901, "median_distance_angstrom": 2.042}, "Ti": {"number": 0.727, "median_distance_angstrom": 1.929}, "Zr": {"number": 1.778, "median_distance_angstrom": 2.136}}, "Ti": {"O": {"number": 5.333, "median_distance_angstrom": 1.929}}, "Zr": {"O": {"number": 6.456, "median_distance_angstrom": 2.136}}}, "spectrum": {"note": "Near and below the gap it includes the defect states that so fast a quench leaves.", "photon_energy_ev": [3.4, 3.9, 4.4, 4.9, 5.4, 5.9, 6.4, 6.9, 7.4], "epsilon_2": [0.0, 0.001, 0.019, 0.378, 1.297, 2.347, 3.145, 3.987, 4.737]}, "notes_on_the_results": {"remarks": ["HSE06's highest filled and lowest empty levels at Γ, which may be a defect's, lie 3.84, 4.29, 4.36, 4.67 eV apart in the cells. It puts the six levels on each side of the gap 1.23 eV further apart, on average, than r²SCAN does.", "Tauc's line is fitted to the cells' mean r²SCAN spectrum of independent electrons, raised by that much, where α is 30,000 to 200,000 cm⁻¹. α first reaches 10,000 cm⁻¹ at 4.65 eV and 100,000 cm⁻¹ at 5.25 eV.", "The cells' own indices are 2.104, 2.097, 2.109, 2.070, and those cells' mean density is 4.488 g/cm³."]}, "run_times": ["melt and quench on the learned potential PET-MAD-S 1.6 (with VASP's single points, to correct its pressure), 6 runs (97 to 100 atoms): 5,232 to 6,647 s each on 4 vCPUs (AMD EPYC).", "r²SCAN+rVV10 relaxation in VASP, 6 runs (97 to 100 atoms): 286 to 2,197 s each on 16 vCPUs (AMD EPYC, Intel Xeon).", "r²SCAN response to a field in VASP, 4 runs (97 to 100 atoms): 1,408 to 1,925 s each on 16 vCPUs (AMD EPYC).", "r²SCAN+rVV10 force constants in VASP, 4 runs (97 to 100 atoms): 672 to 943 s each on 16 vCPUs (AMD EPYC).", "r²SCAN+rVV10 elastic constants in VASP, 6 runs (97 to 100 atoms): 944 to 1,512 s each on 16 vCPUs (AMD EPYC, Intel Xeon).", "HSE06 levels in VASP, 4 runs (97 to 100 atoms): 258 to 311 s each on 16 vCPUs (AMD EPYC).", "r²SCAN optical spectrum in VASP, 4 runs (97 to 100 atoms): 739 to 1,070 s each on 16 vCPUs (AMD EPYC, Intel Xeon)."]}